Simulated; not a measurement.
{"formula": "CsCrI3", "space_group": "Pbcn", "property": "relaxed structure and formation energy", "method": {"name": "r²SCAN+U+rVV10 (U = 1 eV on Cr)", "program": "our DFT code", "known_error": "On oxides and halides with a U in our tests, it missed measured formation enthalpies by 0.03 eV per atom and volumes by 2% on average. Its competing phases and elements may have used any of our builds. Put on one zero, their energies agreed within 0.13 meV per atom in nine of ten, but about one magnetic run in fifty ended in another state."}, "notes": ["A learned potential took the relaxation's first steps, and DFT finished it. No distortion of lower symmetry was looked for, except any that an order of spins or orbitals brings, so the crystal may be unstable against one.", "The values with spin–orbit coupling rest on a further run, with no atom moved and the spins started along c. All the others leave it out. In our tests on six compounds, our DFT code and VASP differed by 0.01 eV per atom on average in the coupling's effect on the formation energy.", "The hull is built from a list of measured and predicted phases of these elements, in the same method. Most of those were relaxed by a learned potential and then loosely by DFT, which in a few left the potential's cell as it was.", "The energies of the metals with a U, and of O₂, F₂ and Cl₂, each have a shift that is fitted to measured formation enthalpies.", "A label such as I1 counts that element's sites, in the structure's order.", "The formation energy is relative to bcc Cs, Cr's fitted energy and solid I₂.", "In our tests on five chlorides and bromides, the gap in r²SCAN with a U was up to 1.5 eV too narrow.", "r²SCAN+U+rVV10 can choose the wrong magnetic order, or give one to a crystal that really has none."], "caution": "Some of these results are doubtful; see the notes after them.", "values": {"formation_energy_eV_per_atom": -1.079, "energy_above_hull_meV_per_atom": 0, "band_gap_eV": 1.02, "gap_is_direct": false, "least_direct_gap_eV": 1.04, "density_g_per_cm3": 4.8, "volume_Å3_per_atom": 39.14, "magnetic_order": "antiferromagnetic", "kind_of_order_is_decided_in_this_method": true, "net_moment_μB_per_formula_unit": 0.0, "formation_energy_with_spin_orbit_eV_per_atom": -1.064, "band_gap_with_spin_orbit_eV": 0.94, "dimensions_of_bonding": 3, "is_polar": false, "nearest_neighbours_Å": {"Cr–I": 2.78, "Cs–I": 3.95}, "neighbours": {"Cs": "12 I at 3.95 to 4.39 Å [CsI₁₂ anticuboctahedron]", "Cr": "6 I (2 at 2.78, 2 at 2.80 and 2 at 3.09 Å) [CrI₆ octahedron, uneven bonds, angles 84 to 96°]", "I1": "2 Cr at 2.80 Å (76° apart) and 4 Cs (2 at 4.07 and 2 at 4.25 Å)", "I2": "2 Cr at 2.78 and 3.09 Å (72° apart) and 4 Cs (1 at 3.95, 2 at 4.03 and 1 at 4.39 Å)"}, "shortest_distances_of_other_pairs_Å": {"Cr–Cr": 3.47}, "lowest_mixture_of_other_formulas": [{"formula": "CrI2", "space_group": "C2/m", "share_of_atoms": 0.6, "formation_energy_eV_per_atom": -0.569, "structure_is_from": "the Materials Project"}, {"formula": "CsI", "space_group": "Pm-3m", "share_of_atoms": 0.4, "formation_energy_eV_per_atom": -1.802, "structure_is_from": "the Materials Project"}], "energy_above_that_mixture_meV_per_atom": -17}, "structure": {"cell": {"a": 8.145, "b": 13.855, "c": 6.936}, "sites": [["Cs", "4c", 0, 0.3357, 0.25], ["Cr", "4a", 0, 0, 0], ["I", "4c", 0, 0.841, 0.25], ["I", "8d", 0.25, 0.0858, 0.2122]], "relaxed_in": "r²SCAN+U+rVV10 (U = 1 eV on Cr)", "before_relaxation": {"source": "a calculated one from the Materials Project", "space_group": "Pbcn", "cell": {"a": 8.288, "b": 14.112, "c": 7.045}, "sites": [["Cs", "4c", 0, 0.3338, 0.25], ["Cr", "4a", 0, 0, 0], ["I", "4c", 0, 0.8439, 0.25], ["I", "8d", 0.2443, 0.0828, 0.2152]]}}, "notes_on_the_results": {"notes": ["Through its 6 I, Cr shares faces with 2 Cr. That count leaves out Cs.", "Another structure of this formula, one built by analogy in space group C2/c, lies 1 meV per atom above the crystal, which counts as a tie, and has nearly the same volume.", "The relaxed crystal is itself among the listed phases, one from the Materials Project, and the Materials Project or the COD lists a sample in its space group.", "Occupations of the d shells' natural orbitals, out of 1 for each spin, with U = 1 eV on Cr: Cr, majority 0.99 × 3, 0.98, 0.39 and minority 0.18, 0.09, 0.05, 0.04, 0.03.", "The electrons with a U may settle in several states, and this is the lowest that a search found in this cell.", "The band gap is indirect, from the zone-boundary point k = (0, 0, 0.5) to a point near k = (0.27, 0, 0). The least direct gap lies at the zone-boundary point k = (0, 0, 0.5). Here k is in the reciprocal axes of the conventional cell."]}, "run_times": {"relaxation_and_ground_state": ["Our DFT code, r²SCAN+U+rVV10 single point, 14 runs (spin-polarised): from 22 s (20 atoms, 18 k-points) to 1.7 min (20 atoms, 64 k-points) on 16 vCPUs, summing to 8.5 min.", "Our DFT code, r²SCAN+U+rVV10 single point, 2 runs (20 atoms, 8 k-points, spin-polarised, light settings): 31 to 33 s each on 4 vCPUs (AMD EPYC).", "Our DFT code, r²SCAN+U+rVV10 search for the lowest filling of the orbitals, 2 runs (20 atoms, 4 k-points, spin-polarised, light settings): 54 s to 2.6 min each on 4 vCPUs (AMD EPYC).", "Our DFT code, r²SCAN+U+rVV10 relaxation, 4 runs (20 atoms, spin-polarised): from 34 s (36 k-points, 2 steps) to 76 s (48 k-points, 2 steps) on 16 vCPUs (AMD EPYC), summing to 3.9 min.", "Our DFT code, r²SCAN+U+rVV10 single point with band energies, 3 runs (20 atoms, spin-polarised): from 22 s (8 k-points, bands at 14 k-points) to 89 s (48 k-points, bands at 91 k-points) on 16 vCPUs (AMD EPYC), summing to 2.9 min.", "Our DFT code, r²SCAN+U+rVV10+SOC single point with band energies (20 atoms, 8 k-points, bands at 14 k-points): 7.7 min on 16 vCPUs (AMD EPYC).", "Together these used 6.4 vCPU-hours."]}}